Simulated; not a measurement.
{"step": "I2* → 2 I*", "covered_by": "Cl*, 14 in the cell, or 8.8 a nm²", "face": "MnP-type RhSi(011)", "about": "Part of a network of reactions for the thermal atomic layer deposition of RhSi on itself. The slab was cut from the crystal at rev-vdW-DF2's lattice (a = 5.570, b = 3.107, c = 6.393 Å), and is 7.0 Å thick, with its lowest 50% of atoms held and Si outermost. In rev-vdW-DF2 it had the lowest surface energy of 38 endings of 9 low-index faces that aren't polar, each in its smallest cell, at chemical potentials midway between those of the film's equilibria with its two neighbouring solids. In rev-vdW-DF2's tests of this slab with Cl, CO and an adatom, a finer k-mesh than the energies' moved an energy of adsorption by up to 0.02 eV (1.2%), and more held layers by 0.05 eV (3.8%), where the percentages are of those energies' mean size. The film is taken to be this form of the crystal, though it may grow in another, or be amorphous.", "method": "Plane-wave PAW DFT in our DFT code. rev-vdW-DF2 made the structures and vibrations, from starts that learned potentials proposed, and r²SCAN+rVV10, optB88-vdW and RPBE are single points on those structures. optB88-vdW is close kin to rev-vdW-DF2, so their agreement shows little. RPBE has no dispersion, so it binds large fragments too weakly, to the slab and to each other. A star marks what is adsorbed. Energies are electronic, with no zero-point energy unless they say so. PET-MAD ran with D3 dispersion. The slab is Rh48Si48, with its lowest 48 atoms held, in a cell of 1.58 nm² by 25 Å, with a dipole correction. Its k-mesh is 2×2 shifted for structures and 2×2 shifted for energies, which are extrapolated from a Gaussian smearing of 0.2 eV. Each energy had a search for lower electronic states. rev-vdW-DF2's also tested for a magnet, and the other methods have spin only where it found one. In a bond or a structure the slab's atoms are marked (s) and the layer's (l), and z is from the slab's highest atom under the layer alone. Atoms count as bonded within 1.22 times the sum of their covalent radii plus 0.1 Å, and hollows of different stacking aren't told apart. Wavenumbers are with the slab held still, so by the reduced mass the stretch of a bond to one of its atoms is too low, by up to about half where that atom is much the lighter. The layer is held still too, so the stretch of a heavy atom's bond to one of its light atoms can be several times too low. The layer's copies are spectators, and whatever the equation names is added to them. Every structure has that same count, which stay whole on the slab but are arranged anew, and its energy is taken against the layer alone, as its own search arranged it, which needn't be the lowest way. What is added can squeeze the spectators into the rest of a small cell, which can cost more than on a wide face at this coverage. Only a metal atom that is added, bare or in a complex, may bond to spectators, and not if one of its ligands is their like. Any other bond to one counts as another species, and so as another step. Whether such a layer would form, or last at a process's temperature, isn't tested here. Each reactant and product is at its lowest found, in a cell of its own with the whole layer.", "the_layer_alone_in_rev-vdW-DF2": {"copies_by_their_bonds": {"Cl to 1 Si": 8, "Cl to 2 Rh": 6}}, "search": "The learned potential PET-MAD began 36 scans and 80 guesses with the bonds half made, tried tops in 144 further arrangements of the spectators, and refined the lowest. DFT tried 2 of its lowest paths, and a lower one may exist. Moves between sites, of the spectators too, are taken to be faster than the step.", "known_errors": ["Against 15 barriers of small molecules on Ru, Rh, Ir and NiAl, derived from measurements (three are those of functionals that match molecular beams, one of them RPBE), the mean absolute error was 0.41 eV (46% of the mean size) in rev-vdW-DF2, 0.50 (55%) in r²SCAN+rVV10, 0.35 (39%) in optB88-vdW and 0.16 (18%) in RPBE. On average rev-vdW-DF2 put the 7 from the gas 0.56 eV (77%) too low, the 5 splittings on the surface 0.29 eV (31%) too low and the 3 recombinations 0.28 eV (22%) too high. In rev-vdW-DF2, 29 differences between them of over 0.2 eV (0.87 on average) were 58% off, and 86% had the right sign. So rev-vdW-DF2 missed our pass mark (0.2 eV and 25%, with differences under 50% off and 85% right in sign). RPBE met it. Trends between faces are barely tested. No measured case had a halogen, a precursor or a large ligand, or was on Mo or a silicide.", "That check is of clean faces. Among spectators only two values were checked, water's binding among O on Ru and CO's barrier to burning among O on Rh (with 0.44 of a layer, against the measured 0.5), and the mean absolute error was 0.18 eV (20% of the mean size) in rev-vdW-DF2, 0.33 (37%) in r²SCAN+rVV10, 0.18 (21%) in optB88-vdW and 0.27 (30%) in RPBE. These are too few for a pass.", "A lower arrangement may exist. A fragment that is no step's reactant has seldom had such a start.", "Of 161 random states and tops on covered faces, a search twice as long from another seed found one lower by over 0.1 eV for 29 (18%), by 1.12 eV at most, and only a higher one for 25. It found one for 1 of the 2 that had none.", "In 14 random cases with no spin in the narrower cells, VASP's r²SCAN+rVV10 gave the saddles' heights over their two ends within 0.008 eV of this program's on average (1.0% of their mean size), and 0.04 eV at worst."], "outcome": "The top is a saddle that was converged on DFT's forces, with a negative curvature along its mode. DFT relaxations from its two sides gave the structures before and after it. Those could stop at 0.05 eV/Å, so either may be a shelf and no true minimum.", "top_above_the_reactants_eV": {"covered": {"rev-vdW-DF2": 0.54, "r²SCAN+rVV10": 0.57, "optB88-vdW": 0.6, "RPBE": 0.9, "range": "0.36 eV, 55% of their mean size (0.06 eV without RPBE)"}}, "top_above_the_free_molecule_eV": {"covered": {"rev-vdW-DF2": -0.18, "r²SCAN+rVV10": -0.14, "optB88-vdW": -0.11, "RPBE": 1.52, "range": "1.70 eV, 349% of their mean size (0.07 eV without RPBE)", "signs": "differ, but only by RPBE's"}}, "top_above_the_products_eV": {"covered": {"rev-vdW-DF2": 1.83, "r²SCAN+rVV10": 2.03, "optB88-vdW": 1.76, "RPBE": 1.51, "range": "0.52 eV, 29% of their mean size (0.27 eV without RPBE)"}}, "reaction_energy_eV": {"covered": {"rev-vdW-DF2": -1.29, "r²SCAN+rVV10": -1.46, "optB88-vdW": -1.16, "RPBE": -0.61, "range": "0.85 eV, 75% of their mean size (0.30 eV without RPBE)", "signs": "agree"}, "clean": {"rev-vdW-DF2": -1.74, "r²SCAN+rVV10": -1.85, "optB88-vdW": -1.69, "RPBE": -1.22}}, "rates": {"about": "By transition-state theory, at kT/h over the highest in free energy of the top and the two sides, with no tunnelling, diffusion or count of equivalent paths. Where two fragments meet, a constant is per site, and is to be multiplied by both coverages. The adsorbate's atoms vibrate harmonically on a rigid slab, with imaginary modes and those under 50 cm⁻¹ raised to that, which understates the entropy of what is loosely bound. They leave out the layer's own vibrations and the entropy of its arrangements.", "°C": [200, 300, 400], "forward": {"rev-vdW-DF2_zero_point_change_to_the_top_eV": 0.0, "rev-vdW-DF2_prefactor_over_the_top_at_300_°C_per_s": "1.5e+12", "log10_rate_constant_per_s": {"rev-vdW-DF2": [6.5, 7.5, 8.2], "r²SCAN+rVV10": [6.1, 7.2, 7.9], "optB88-vdW": [5.8, 6.9, 7.7], "RPBE": [2.6, 4.3, 5.4], "range": [3.9, 3.2, 2.8], "range_without_RPBE": [0.7, 0.6, 0.5]}}, "backward": {"rev-vdW-DF2_zero_point_change_to_the_top_eV": -0.01, "rev-vdW-DF2_prefactor_over_the_top_at_300_°C_per_s": "8.5e+12", "log10_rate_constant_per_s": {"rev-vdW-DF2": [-6.4, -3.0, -0.6], "r²SCAN+rVV10": [-8.6, -4.8, -2.2], "optB88-vdW": [-5.7, -2.4, -0.1], "RPBE": [-3.0, -0.2, 1.7], "range": [5.6, 4.6, 3.9], "range_without_RPBE": [2.9, 2.4, 2.1]}}, "from_the_gas": {"about": "Of an ideal gas that is trapped at every collision, and then either leaves or takes this step, on 15 sites a nm². It assumes a free way to where the path begins, which may be a ready hole in the layer, so the real chance may be orders of magnitude lower.", "collisions_per_site_and_s_at_10_Pa": [5100.0, 4600.0, 4200.0], "log10_chance_per_collision_if_the_way_in_is_free": {"rev-vdW-DF2": [-2.3, -2.5, -2.6], "r²SCAN+rVV10": [-2.7, -2.8, -2.8], "optB88-vdW": [-3.0, -3.1, -3.1], "RPBE": [-20.4, -17.4, -15.3], "range": [18.1, 14.9, 12.7], "range_without_RPBE": [0.7, 0.6, 0.5]}}}, "in_rev-vdW-DF2": {"apart": {"I2*": "I to 2 Rh", "I*": "I to 2 Rh"}, "along_the_path": {"before": {"eV_against_the_top_on_the_structures_mesh": -0.54, "parting_I1–I2_Å": 2.92, "bonded": "I to 2 Rh"}, "top": {"eV_against_the_top_on_the_structures_mesh": 0.0, "parting_I1–I2_Å": 3.05, "bonded": "I to 2 Rh"}, "after": {"eV_against_the_top_on_the_structures_mesh": -1.21, "parting_I1–I2_Å": 3.79, "bonded": "I to 2 Rh; I to 1 Si"}}, "at_the_top": {"bonds_to_the_slab_Å": {"I1–Rh(s)": [2.67, 2.82]}, "own_bonds_Å": {"I1–I2": 3.05}, "bader_charge_e": -0.05, "bader_charges_e": {"I1": 0.13, "I2": -0.19}, "work_function_eV": {"the_layer_alone": 6.07, "with_it": 6.06}, "wavenumbers_cm-1": "12 47 58 84 104 131", "to_the_nearest_spectators_Å": ["I1–Cl(l) 3.31", "I2–Cl(l) 3.44", "I1–Cl(l) 3.54"], "structure_Å": "I1 0.00 0.00 1.43; I2 -2.50 0.05 3.17; Rh(s) 1.33 -0.41 -1.02; Rh(s) -1.32 0.66 -0.79; Cl(l) 1.31 -2.97 2.06; Cl(l) -5.40 0.09 1.31; Cl(l) -1.31 3.23 2.05"}}, "notes": ["On the clean face's lowest proposed path DFT found no saddle, as it only falls towards the products, so there is no top to compare.", "In RPBE the reactant lies above the free molecule at this structure, so barriers and rates from that state mean little there."], "doubts": ["The barrier to getting through the layer from the gas has no estimate here, and may be what limits this step.", "Some of these results are doubtful; see the notes after them."], "notes_on_the_results": {"doubts": ["In rev-vdW-DF2 4 of 5 starts of I2* on the clean face didn't stay as they were. The lowest of those became 2 I*, 1.75 eV below the given state, which may be short-lived.", "On a rigid slab the saddle has no imaginary mode, so its lowest one is left out of the rates."]}, "run_times": ["a search for a fragment's layers with the learned potential PET-MAD (116 atoms): 2,883 s on 16 vCPUs (AMD EPYC).", "anneals by molecular dynamics, and relaxations with a learned potential, and not DFT (110 atoms): 41 s on one shared H100.", "relaxations with a learned potential, and not DFT (110 atoms): 1 s on one shared H100.", "rev-vdW-DF2 relaxation of a slab in our DFT code, 5 runs (110 atoms): 100 to 171 s each on 16 vCPUs (AMD EPYC).", "rev-vdW-DF2 single point on a slab in our DFT code, with a search for lower electronic states, 4 runs (110 to 112 atoms): 44 to 765 s each on 16 vCPUs (AMD EPYC, Intel Xeon).", "a search for a fragment's poses with the learned potential PET-MAD (98 atoms): 148 s on 16 vCPUs (AMD EPYC).", "a search for a step's saddles with the learned potential PET-MAD, 2 runs (98 to 112 atoms): 911 to 2,811 s each on 16 vCPUs (AMD EPYC, Intel Xeon).", "a search for a fragment's poses among spectators with the learned potential PET-MAD (112 atoms): 431 s on 16 vCPUs (Intel Xeon).", "rev-vdW-DF2 search for a saddle and its ends in our DFT code, with the learned potential PET-MAD choosing the steps (112 atoms): 1,838 s on 16 vCPUs (Intel Xeon).", "r²SCAN+rVV10 single point on a slab in our DFT code, with a search for lower electronic states, 2 runs (110 to 112 atoms): 228 to 350 s each on 16 vCPUs (AMD EPYC, Intel Xeon).", "optB88-vdW single point on a slab in our DFT code, with a search for lower electronic states, 2 runs (110 to 112 atoms): 144 to 145 s each on 16 vCPUs (Intel Xeon).", "RPBE single point on a slab in our DFT code, with a search for lower electronic states, 2 runs (110 to 112 atoms): 25 to 61 s each on 16 vCPUs (AMD EPYC, Intel Xeon).", "rev-vdW-DF2 force constants of an adsorbate by finite differences in our DFT code (112 atoms): 862 s on 16 vCPUs (Intel Xeon)."]}